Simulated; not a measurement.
{"series": "Ru(CO)5* → Ru(CO)4* + CO* on RuAl(100)", "what_changes": "the layer that covers the face", "about": "These values are gathered from the members' own records, and the series may have further members that aren't given here. A pair of members is compared in the methods that have both. The methods disagree on it if two put it in opposite orders, each by more than any stated margin, and it's otherwise too close to tell if one is within that margin. Signs are counted likewise. A percentage is null where the mean size is within the margin. Agreement between methods doesn't show that they're right.", "quantities": [{"quantity": "the top above the free molecule, in eV", "methods_and_checks": ["Plane-wave PAW DFT. rev-vdW-DF2 made the structures and vibrations, from starts that learned potentials proposed, and r²SCAN+rVV10, optB88-vdW and RPBE are single points on those structures. optB88-vdW is close kin to rev-vdW-DF2, so their agreement shows little. RPBE has no dispersion, so it binds large fragments too weakly, to the slab and to each other. A star marks what is adsorbed. Energies are electronic, with no zero-point energy unless they say so. PET-MAD ran with D3 dispersion. A covered cell keeps its whole layer, and no barrier to getting through that is counted. Against 15 barriers of small molecules on Ru, Rh, Ir and NiAl, derived from measurements (three are those of functionals that match molecular beams, one of them RPBE), the mean absolute error was 0.41 eV (46% of the mean size) in rev-vdW-DF2, 0.50 (55%) in r²SCAN+rVV10, 0.35 (39%) in optB88-vdW and 0.16 (18%) in RPBE. On average rev-vdW-DF2 put the 7 from the gas 0.56 eV (77%) too low, the 5 splittings on the surface 0.29 eV (31%) too low and the 3 recombinations 0.28 eV (22%) too high. In rev-vdW-DF2, 29 differences between them of over 0.2 eV (0.87 on average) were 58% off, and 86% had the right sign. So rev-vdW-DF2 missed our pass mark (0.2 eV and 25%, with differences under 50% off and 85% right in sign). RPBE met it. Trends between faces are barely tested. No measured case had a halogen, a precursor or a large ligand, or was on Mo or a silicide. That check is of clean faces. Among spectators only two values were checked, water's binding among O on Ru and CO's barrier to burning among O on Rh (with 0.44 of a layer, against the measured 0.5), and the mean absolute error was 0.18 eV (20% of the mean size) in rev-vdW-DF2, 0.33 (37%) in r²SCAN+rVV10, 0.18 (21%) in optB88-vdW and 0.27 (30%) in RPBE. These are too few for a pass."], "members": [{"member": "none", "rev-vdW-DF2": -1.9, "r²SCAN+rVV10": -1.81, "optB88-vdW": -2.03, "RPBE": -0.65}, {"member": "CH3CH(CH2)CH3*, 5 in the cell, or 3.1 a nm² (CH3CH(CH2)CH3 is isobutyl, C4H9)", "rev-vdW-DF2": -0.83, "r²SCAN+rVV10": -0.93, "optB88-vdW": -1.04, "RPBE": 1.76}, {"member": "C2H5*, 8 in the cell, or 5.0 a nm²", "rev-vdW-DF2": 0.54, "r²SCAN+rVV10": 0.21, "optB88-vdW": 0.47, "RPBE": 3.61}, {"member": "CH3*, 10 in the cell, or 6.2 a nm²", "rev-vdW-DF2": 0.23, "r²SCAN+rVV10": -0.14, "optB88-vdW": 0.2, "RPBE": 3.09}, {"member": "CO*, 10 in the cell, or 6.2 a nm²", "note": "Its own record lists doubts.", "rev-vdW-DF2": -1.87, "r²SCAN+rVV10": -1.94, "optB88-vdW": -2.09, "RPBE": 0.12}, {"member": "Al*, 24 in the cell, or 14.9 a nm²", "note": "Its own record lists doubts.", "rev-vdW-DF2": -2.2, "r²SCAN+rVV10": -2.59, "optB88-vdW": -2.44, "RPBE": 0.16}, {"member": "H*, 26 in the cell, or 16.1 a nm²", "note": "Its own record lists doubts.", "rev-vdW-DF2": -1.98, "r²SCAN+rVV10": -1.97, "optB88-vdW": -2.09, "RPBE": -0.35}, {"member": "Ru*, 36 in the cell, or 22.3 a nm²", "note": "In DFT a rough band between a minimum of the reactants and one of the products showed no saddle above both, so the top is the highest minimum on it. Its own record lists doubts.", "rev-vdW-DF2": -5.75, "r²SCAN+rVV10": -6.08, "optB88-vdW": -5.65, "RPBE": -3.89}], "agreement": {"margin": 0.05, "all methods but RPBE": {"on_each_member's_sign": {"agree": 7, "disagree": 1}, "on_each_pair's_order": {"agree": 26, "disagree": 0, "too_close_to_tell": 2}}, "all methods": {"on_each_member's_sign": {"agree": 4, "disagree": 4}, "on_each_pair's_order": {"agree": 22, "disagree": 4, "too_close_to_tell": 2}}, "r²SCAN+rVV10 against rev-vdW-DF2": {"on_each_member's_sign": {"agree": 7, "disagree": 1}, "on_each_pair's_order": {"agree": 26, "disagree": 0, "too_close_to_tell": 2}, "mean_difference": -0.186, "mean_absolute_difference_as_percent_of_the_mean_size": 11.0, "mean_absolute_difference_in_changes_between_members_as_percent_of_their_mean_size": 10.5}, "optB88-vdW against rev-vdW-DF2": {"on_each_member's_sign": {"agree": 8, "disagree": 0}, "on_each_pair's_order": {"agree": 26, "disagree": 0, "too_close_to_tell": 2}, "mean_difference": -0.114, "mean_absolute_difference_as_percent_of_the_mean_size": 7.3, "mean_absolute_difference_in_changes_between_members_as_percent_of_their_mean_size": 6.3}, "RPBE against rev-vdW-DF2": {"on_each_member's_sign": {"agree": 5, "disagree": 3}, "on_each_pair's_order": {"agree": 23, "disagree": 3, "too_close_to_tell": 2}, "mean_difference": 2.2, "mean_absolute_difference_as_percent_of_the_mean_size": 115.1, "mean_absolute_difference_in_changes_between_members_as_percent_of_their_mean_size": 36.0}}}]}